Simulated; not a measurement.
{"formula": "SrZn2P2", "space_group": "P-3m1", "property": "Raman spectrum", "method": {"name": "harmonic modes at Γ, from force constants, Born charges and Raman tensors by perturbation theory in r²SCAN, with Placzek's formula for a powder's areas at 532 nm and 300 K, off resonance", "program": "The DFT code, with our own scripts for the modes, their symmetries and their areas", "known_error": "In our tests on 40 insulators, half of 110 measured Raman lines were met within 1.4%, and nine in ten within 7%; the line of largest area was the one that is measured strongest in 8 of 10 crystals (whose spectra we took from memory), and no efficiency was set against a measured one."}, "notes": ["Strongest means of largest area. Widths aren't calculated, and a narrow line may stand taller.", "Only a few kinds of bond are examined in naming a mode's motion, so it may also stretch others."], "caution": "Some of these results are doubtful; see the notes after them.", "structure": {"cell": {"a": 4.08, "c": 7.103}, "sites": [["Sr", "1a", 0, 0, 0], ["Zn", "2d", "1/3", "2/3", 0.3708], ["P", "2d", "1/3", "2/3", 0.7243]], "relaxed_in": "r²SCAN", "starting_structure": "a calculated one from the Materials Project"}, "values": {"lines_allowed_by_symmetry": 4, "strongest_line_cm-1": 86, "strongest_line_percent_of_area": 57, "strongest_line_efficiency_1e-9_per_cm_per_sr": 1400, "total_efficiency_1e-9_per_cm_per_sr": 2400, "lines": [{"frequency_cm-1": 86, "symmetry": "Eg", "area_percent_of_strongest": 100, "kinetic_energy_and_motion": "Zn 77%, P 23%"}, {"frequency_cm-1": 135, "symmetry": "A1g", "area_percent_of_strongest": 74, "kinetic_energy_and_motion": "Zn 99%"}, {"frequency_cm-1": 267, "symmetry": "Eg", "area_percent_of_strongest": 2, "kinetic_energy_and_motion": "P 77%, Zn 23%; stretches Zn–P"}, {"frequency_cm-1": 303, "symmetry": "A1g", "area_percent_of_strongest": "<1", "kinetic_energy_and_motion": "P 99%; stretches Zn–P"}], "optical_modes_by_where_symmetry_allows_them": {"Raman": "2A1g + 2Eg", "infrared": "2A2u + 2Eu"}, "mean_electronic_permittivity": 9.53}, "ground_state": {"method": "r²SCAN", "program": "dft", "energy_above_hull_meV_per_atom": 0, "magnetic_order": "none"}, "notes_on_the_results": {"notes": ["The line at 135 cm⁻¹ is 74% as strong as the strongest, so the calculation's error could make them change places.", "With a least direct gap of only 1.27 eV in r²SCAN, the Raman strengths are rough, and in our test a gap of 1.2 eV gave ZnO the wrong strongest line. They grow fast as a gap narrows, so any error in the gap shows in them, and a laser of 2.33 eV that is near the real gap, or above it, gives other strengths, by resonance.", "A separate calculation of its harmonic spectrum, by frozen waves, found no imaginary mode at its own wavevectors.", "The remaining notes are on the crystal's structure and ground state.", "At its size, the gap in r²SCAN is typically 20 to 40% too narrow, by our tests, and can be under half the real one."]}, "run_times": {"this_property": ["r²SCAN DFPT Γ-point phonons, permittivity and Born charges with their ground state (5 atoms, 243 k-points, 1,125-point k-mesh for the density and further k-points of its own for the field's response): 39 s on 16 vCPUs (AMD EPYC).", "r²SCAN DFPT Raman tensors and χ⁽²⁾ with their ground state (5 atoms, 144 k-points, 2,304-point k-mesh for the density and further k-points of its own for the field's response): 2.3 min on 16 vCPUs (AMD EPYC).", "Together these used 47 vCPU-minutes."]}}